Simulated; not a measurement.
{"formula": "Li2MnS3", "space_group": "C2/m", "property": "altermagnetism and spin splitting", "method": {"name": "r²SCAN", "program": "dft", "known_error": "Its classing of a given order agreed with a second analysis for all 137 antiferromagnets in our tests, so it is as sure as the calculated order and structure."}, "notes": ["These values belong to the calculated collinear order, which may well not be the real one, and another order would have others.", "The remaining notes are on the crystal's structure and ground state.", "r²SCAN can choose the wrong magnetic order, or give one to a crystal that really has none."], "caution": "The crystal's structure or ground state is in some doubt; see the notes after the results.", "structure": {"cell": {"a": 6.092, "b": 10.538, "c": 6.27, "beta": 109.09}, "sites": [["Li", "2a", 0, 0, 0], ["Li", "2d", 0, 0.5, 0.5], ["Li", "4g", 0, 0.3377, 0], ["Mn", "4h", 0, 0.1672, 0.5], ["S", "4i", 0.2129, 0, 0.7271], ["S", "8j", 0.2435, 0.1819, 0.277]], "relaxed_in": "r²SCAN", "starting_structure": "a calculated one, made by putting other elements into a structure from the Materials Project or the Crystallography Open Database and relaxing it with the learned potential PET-OMat"}, "values": {"is_altermagnet": false, "largest_spin_moment_within_a_sphere_μB": 2.99}, "ground_state": {"method": "r²SCAN", "program": "dft", "energy_above_hull_meV_per_atom": 7, "magnetic_order": "antiferromagnetic"}, "notes_on_the_results": {"notes": ["In the calculated order, spins are opposed in all of the Mn–Mn pairs at 3.51 Å. The real crystal's pattern can be another.", "It isn't an altermagnet, since an inversion takes one spin's atoms to the other's, which makes the two spins' bands the same at every k-point. None of the orders that were searched is one.", "The remaining notes are on the crystal's structure and ground state.", "Without a U, the gap in r²SCAN of a compound with moments on an open d shell can be several times too narrow."]}}